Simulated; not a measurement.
{"formula": "Si", "space_group": "Fd-3m", "property": "an insulator's quasiparticle gap, as photoemission measures it", "method": {"name": "G₀W₀, starting from the crystal as relaxed in r²SCAN", "program": "dft", "settings": {"start": "PBE"}, "as_run": ["G₀W₀ from PBE, by the DFT code, on the structure that r²SCAN relaxed in the DFT code, with the screening's full dependence on frequency and without spin–orbit coupling or phonons."], "by_quantity": ["band gap, least direct gap: G₀W₀ from PBE"], "in_general": "One step of many-body perturbation theory corrects a starting functional's band edges for screened exchange and correlation. Excitons, phonons and spin–orbit coupling, which usually lower absorption edges, are left out. Started from r²SCAN it averaged 0.1 eV above 24 simple solids' measured gaps, and started from HSE06 0.3, scattering by 0.2. From r²SCAN, shallow filled d levels left gaps too narrow, by 1.4 eV in CuCl and 0.5 in ZnO, probably partly because our basis is incomplete. The DFT code calculates the quasiparticle levels. Our own scripts extrapolate them in plane waves and k-points, interpolate the corrections onto the crystal's denser bands, and for heavy atoms may estimate spin–orbit coupling from its effect in r²SCAN.", "caveats": ["One step of GW depends on its start. From PBE it usually leaves gaps too narrow, most with shallow filled d levels, or where it more than doubles PBE's gap."]}, "notes": ["G₀W₀ from PBE, by the DFT code, on the structure that r²SCAN relaxed in the DFT code, with the screening's full dependence on frequency and without spin–orbit coupling or phonons."], "caution": "Some of these results are doubtful; see the notes after them.", "structure": {"origin_choice": 2, "cell": {"a": 5.444}, "sites": [["Si", "8a", 0.125, 0.125, 0.125]], "relaxed_in": "r²SCAN", "starting_structure": "a measured one from the Crystallography Open Database"}, "values": {"band_gap_by_G₀W₀_from_PBE_in_eV": 1.2, "least_direct_gap_by_G₀W₀_from_PBE_in_eV": 3.27, "excess_of_the_least_direct_gap_over_the_band_gap_by_G₀W₀_from_PBE_in_eV": 2.07}, "notes_on_the_results": {"notes": ["Band gap by G₀W₀: 1.20 eV, indirect, from Γ to a point near k = (0.86, 0, 0). The least direct gap is 3.27 eV, at Γ. Here k is in the reciprocal axes of the conventional cell.", "In PBE, G₀W₀'s two edge states lie 0.59 eV apart. With bare exact exchange in place of PBE's exchange and correlation they would lie 5.5 eV apart, so screening takes back 4.3 eV. The quasiparticles' weights Z are 0.76 at the top and 0.78 at the bottom.", "Convergence: 512 k-points, with the screening and the empty bands cut off at 100 eV, give an unconverged 1.01 eV. Extrapolating the mesh, from 128 and 512 points, changes that by +0.01 eV. Extrapolating the basis, by runs with harder PAW files and cutoffs of up to 600 eV on a coarser mesh, changes it by +0.18 eV. An edge lies between the mesh's points, where the correction is interpolated. The numerical error is about ±0.06 eV, mostly from the basis."], "on_the_method": {"caveats": ["An edge lies between the mesh's points, where the correction is interpolated. The numerical error is about ±0.06 eV, mostly from the basis."], "uncertainty_of_the_calculation": {"band gap": "0.06 eV"}}}, "run_times": {"this_calculation": ["G₀W₀@PBE quasiparticle energies with their ground state, 6 runs (2 atoms): from 1 s (2×2×2 k-mesh, 96 bands, 100 eV screening cutoff) to 58 s (2×2×2 k-mesh, 1,350 bands, 600 eV screening cutoff) on 4 vCPUs (AMD EPYC), summing to 2.3 min.", "r²SCAN single point with band energies (2 atoms, 8×8×8 k-mesh, bands at 24 k-points): 1 s on 4 vCPUs (Intel Xeon).", "Together these used 9.3 vCPU-minutes."]}}